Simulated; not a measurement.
{"formula": "CuP4Se3Cl", "space_group": "P2_1/c", "property": "electric field gradients and quadrupole couplings", "method": {"name": "r²SCAN+rVV10", "program": "dft", "known_error": "In our tests on 74 crystals, 83 quadrupole couplings of various elements lay typically 10% from the measured ones, and within 25% four times in five, though small ones can be far off."}, "notes": ["The gradients are for atoms at rest. Vzz is the tensor's principal value of largest size. A coupling is the size of eQVzz/h, for the isotope's tabulated quadrupole moment Q (Stone, IAEA, INDC(NDS)-0833, 2021). A site's number counts its element's sites in the structure's order.", "The remaining notes are on the crystal's structure and ground state.", "r²SCAN binds monovalent Cu in halides too weakly against divalent Cu and the metal, by 0.3 to 0.5 eV for each Cu atom in our tests against measurement. So it makes the real CuCl, CuBr and CuI unstable, and halides with less Cu too stable.", "r²SCAN+rVV10 puts Cu's and Ag's filled d levels too high, so such a compound's gap is typically 0.6 to 1.1 eV too narrow, and can close."], "caution": "Some of these results are doubtful; see the notes after them.", "values": {"sites": {"Cu": {"Vzz_1e21_V_per_m2": -1.38, "asymmetry": 0.77, "Vzz_axis": "at 78° to its shortest bond (to P)", "isotope": "63Cu", "quadrupole_coupling_size_MHz": 7.35, "highest_NQR_line_MHz": 4.02}, "P1": {"Vzz_1e21_V_per_m2": 7.23, "asymmetry": 0.9}, "P2": {"Vzz_1e21_V_per_m2": 7.52, "asymmetry": 0.73}, "P3": {"Vzz_1e21_V_per_m2": 7.1, "asymmetry": 0.8}, "P4": {"Vzz_1e21_V_per_m2": -9.62, "asymmetry": 0.05}, "Se1": {"Vzz_1e21_V_per_m2": -48.3, "asymmetry": 0.66}, "Se2": {"Vzz_1e21_V_per_m2": -46.7, "asymmetry": 0.68}, "Se3": {"Vzz_1e21_V_per_m2": -45.7, "asymmetry": 0.73}, "Cl": {"Vzz_1e21_V_per_m2": 9.83, "asymmetry": 0.79, "isotope": "35Cl", "quadrupole_coupling_size_MHz": 19.4, "highest_NQR_line_MHz": 10.7}}}, "structure": {"cell": {"a": 12.327, "b": 11.196, "c": 6.378, "beta": 100.96}, "sites": [["Cu", "4e", 0.0165, 0.1425, 0.24], ["P", "4e", 0.1438, 0.5698, 0.2076], ["P", "4e", 0.1591, 0.0435, 0.431], ["P", "4e", 0.221, 0.6469, 0.9477], ["P", "4e", 0.4091, 0.0355, 0.7761], ["Se", "4e", 0.2829, 0.5178, 0.4732], ["Se", "4e", 0.3068, 0.1604, 0.5394], ["Se", "4e", 0.404, 0.632, 0.0716], ["Cl", "4e", 0.0294, 0.1677, 0.8901]], "relaxed_in": "r²SCAN+rVV10", "starting_structure": "a calculated one from the Materials Project"}, "ground_state": {"method": "r²SCAN+rVV10", "program": "dft", "energy_above_hull_meV_per_atom": 17, "magnetic_order": "none"}, "notes_on_the_results": {"notes": ["By Löwdin's projections, Cu's d orbitals hold 9.74 electrons, and dxy + dx²−y² − (dxz + dyz)/2 − dz² is −0.05, with z along the axis of Vzz. These counts move charge from anions to cations, so they compare only between sites with like neighbours, and to about 0.03 electron. A positive imbalance makes Vzz more positive, but uneven p orbitals, which aren't counted, often outweigh it.", "Where the asymmetry is near 1, Vzz's sign and axis say little."]}, "run_times": {"this_property": ["r²SCAN+rVV10 single point with electric field gradients (36 atoms, 54 k-points): 39 s on 16 vCPUs (AMD EPYC).", "r²SCAN+rVV10 single point (36 atoms, 54 k-points): 59 s on 16 vCPUs (AMD EPYC).", "Together these used 26 vCPU-minutes."]}}